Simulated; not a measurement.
{"formula": "Ba4SbSe2", "space_group": "I4_1/amd", "property": "Bader charges", "method": {"name": "r²SCAN+rVV10, with Bader's analysis of the density", "program": "our DFT code", "known_error": "In our tests on over 100 crystals, our DFT code's and VASP's mean charges of an element differed by 0.01 e in the median, and by about 0.3 e at most, in perchlorates, where our DFT code's match a calculation with all the electrons."}, "notes": ["A Bader charge is not an oxidation state: in a salt it's usually smaller, and in an alloy it also counts how the atoms share the space.", "Our own script averages the atoms' charges, and gives any maximum of the density on a bond between two like atoms of a non-metal or metalloid to those atoms.", "Electrons between the atoms, as in an electride, count as an atom's unless the density has a maximum there.", "The values leave out spin–orbit coupling."], "caution": "The crystal's structure or ground state is in some doubt; see the notes after the results.", "structure": {"origin_choice": 2, "cell": {"a": 10.559, "c": 10.281}, "sites": [["Ba", "16h", 0, 0.0679, 0.1954], ["Sb", "4a", 0, 0.75, 0.125], ["Se", "8d", 0, 0, 0.5]], "relaxed_in": "r²SCAN+rVV10", "starting_structure": "a calculated one from the Alexandria database"}, "values": {"mean_charges_e": {"Ba": 1.27, "Sb": -2.07, "Se": -1.51}, "mean_basin_volumes_Å3": {"Ba": 32.9, "Sb": 65.3, "Se": 44.9}}, "ground_state": {"method": "r²SCAN+rVV10", "program": "our DFT code", "energy_above_hull_meV_per_atom": 101, "magnetic_order": "ferromagnetic"}, "notes_on_the_results": {"notes": ["The remaining notes are on the crystal's structure and ground state.", "DFT often gives a metal weak moments that the real one lacks, so this one's may not be real."]}, "run_times": {"this_property": ["Our DFT code, r²SCAN+rVV10 single point with Bader charges (14 atoms, 192 k-points, spin-polarised): 98 s on 16 vCPUs (Intel Xeon)."]}}